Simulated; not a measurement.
{"formula": "Ba6Au2TlI3", "space_group": "C2/m", "property": "orbital make-up of the electronic states", "method": {"name": "r²SCAN+rVV10, with Löwdin's projections of the states", "program": "our DFT code", "known_error": "In our tests on 61 crystals, our DFT code and VASP agreed within 0.05 eV on a centre and 1 point on a share nine times in ten, but another choice of orbitals often changes a share by 10 to 60% of itself, and typically moves a centre by 0.1 eV, or by 0.3 for an early metal's d and 0.7 for a metal's p."}, "notes": ["Our DFT code projects the states on free atoms' orbitals, made orthogonal by Löwdin's method, and our own script averages over energy, so counts and shares are approximate.", "A shell's centre is the mean energy of the middle 80% of its filled states, over all its element's atoms, and its marks are the means around their 10% and 90% points. Its count includes its share of the bonds, so a formally empty shell has one too.", "Energies are from the Fermi level, and states are counted down to −12 eV, or −17 for Ba 5p, Tl 6s, Tl 6p and I 5p. A shell may have gaps between its marks, so its centre is a mean and needn't be a level. Weight in a distant band can pull a mark far out, and the centre too.", "Densities of states are of both spins, and are converged to about 5%, except beside narrow peaks and in dips. Those at the Fermi level are averaged over about 0.1 eV, so beside a steep edge they take in its tail.", "The rest of the states lies in shells that aren't named, such as most elements' outer s, or in no orbital, as between the atoms. Most metals' empty p shells aren't projected on, so their neighbours' counts and shares take in part of that weight.", "The empty d shell of Ba is projected on for the shares, and not for the counts.", "The d shell of Ba is wide enough to take in part of the neighbours' states, so its weight at the Fermi level can be too high.", "These states are calculated without spin–orbit coupling, which would split Au 5d, Ba 5p, I 5p and Tl 6p."], "structure": {"cell": {"a": 22.261, "b": 4.67, "c": 10.419, "beta": 111.36}, "sites": [["Ba", "4i", 0.1635, 0, 0.1021], ["Ba", "4i", 0.1782, 0, 0.5554], ["Ba", "4i", 0.4922, 0, 0.7535], ["Au", "4i", 0.334, 0, 0.6724], ["Tl", "2a", 0, 0, 0], ["I", "2c", 0, 0, 0.5], ["I", "4i", 0.3347, 0, 0.1722]], "relaxed_in": "r²SCAN+rVV10", "starting_structure": "a calculated one from the Alexandria database"}, "values": {"filled_shells": {"Ba 5p": {"electrons_per_atom": 6.0, "centre_eV": -14.59, "lower_mark_eV": -14.9, "upper_mark_eV": -14.3}, "Au 5d": {"electrons_per_atom": 9.8, "centre_eV": -4.84, "lower_mark_eV": -5.0, "upper_mark_eV": -4.7}, "Tl 6s": {"electrons_per_atom": 1.8, "centre_eV": -6.34, "lower_mark_eV": -6.7, "upper_mark_eV": -5.6}, "Tl 6p": {"electrons_per_atom": 3.3, "centre_eV": -0.62, "lower_mark_eV": -3.6, "upper_mark_eV": -0.2}, "I 5p": {"electrons_per_atom": 5.7, "centre_eV": -4.95, "lower_mark_eV": -5.4, "upper_mark_eV": -4.4}}, "states_at_the_fermi_level_per_eV_per_atom": 0.45, "mean_states_per_eV_per_atom_in_ranges_from_the_fermi_level": {"−1.5 to 0 eV": 0.44, "−0.3 to 0 eV": 0.57, "0 to 0.3 eV": 0.71, "0 to 1.5 eV": 0.81}, "shares_at_the_fermi_level_percent": {"Ba 5d": 61, "Tl 6p": 15, "I 5p": 1, "Au 5d": 1, "the rest": 21}, "states_at_the_fermi_level_per_eV_per_atom_of_its_element": {"Ba 5d": 0.55, "Au 5d": 0.018, "Tl 6s": 0.008, "Tl 6p": 0.82, "I 5p": 0.026}}, "ground_state": {"method": "r²SCAN+rVV10", "program": "our DFT code", "energy_above_hull_meV_per_atom": 30, "magnetic_order": "none"}, "notes_on_the_results": {"notes": ["Within 1.5 eV of the Fermi level the density of states, per eV and atom and averaged over about 0.1 eV, is highest (1.12) at +1.25 eV. Unaveraged, it is under 0.002, as in a gap or a very light band, from about −3.73 to −1.43 eV."]}, "run_times": {"this_property": ["Our DFT code, r²SCAN+rVV10 single point with density of states, 2 runs (12 atoms, 256 k-points, 1,575-point k-mesh for the density of states): 3.8 to 4.7 min each on 16 vCPUs (Intel Xeon).", "Of these, the runs added for the analysis of the shells (methods run: r²SCAN+rVV10) used 61 vCPU-minutes.", "Of these, the runs added for the analysis of the Fermi level (methods run: r²SCAN+rVV10) used 75 vCPU-minutes.", "A calculation may also rest on runs that weren't added for it."]}}